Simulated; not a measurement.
{"material": "amorphous Sb₁₆Ga₁₁Te₅₆.₂Se₁₆.₈", "family": "chalcogenide glasses", "design": {"Ge": 0, "As": 0, "Sb": 16, "Si": 0, "Ga": 11, "chalcogens": {"Te": 77, "Se": 23}}, "nominal_atomic_percent": {"Sb": 16, "Ga": 11, "Te": 56.21, "Se": 16.79}, "method": "One small cell of this glass, which a learned potential quenched from the melt. r²SCAN-D3 in the DFT code relaxed the atoms without spin, in a cell whose volume the potential had set, and HSE06 was run on the result. A gap lies between a cell's highest filled and lowest empty levels at Γ. The gap without tail states leaves about four orbitals per hundred atoms out of each band. The formation energy is from the elements' crystals, with no correction. The quench is many orders of magnitude faster than any real melt's, and the glass has no hydrogen or pores, so a deposited film may be denser or lighter. This composition may crystallise or unmix when it is really melted. In tests r²SCAN-D3 lowered the potential's resting cells by 20 to 75 meV/atom, so the potential's structures are approximate. No glass with Sb and without Ge was compared with measurements. In such selenides this potential has given Sb four Se at 2.72 Å, where measured Ge–Ga–Sb–Se glasses have three at 2.58 Å, so this network may be its artefact.", "check_against_measurements": "None of these values has been checked against measurements.", "atoms_in_the_cell": {"Ga": 9, "Sb": 13, "Se": 14, "Te": 46}, "shows_crystalline_order": false, "formation_energy_ev_per_atom": -0.11, "r2scan_gap_ev": 0.181, "r2scan_gap_without_tail_states_ev": 1.025, "hse06_gap_ev": 0.267, "hse06_gap_without_tail_states_ev": 1.307, "relaxation": {"converged": true, "steps": 16, "energy_change_ev": -3.169, "largest_force_left_ev_per_angstrom": 0.05}, "structure_from_the_learned_potential": {"cubic_cell_side_angstrom": 13.974, "positions_angstrom": {"Ga": [[2.107, 1.177, 9.358], [4.338, 4.379, 6.358], [0.555, 7.372, 1.622], [13.52, 3.029, 11.184], [0.456, 4.548, 7.592], [10.099, 8.174, 3.561], [1.21, 11.739, 8.726], [12.032, 5.742, 2.329], [12.756, 13.609, 9.118]], "Sb": [[7.242, 6.445, 6.555], [10.001, 1.328, 11.956], [10.468, 3.847, 13.443], [3.36, 13.141, 2.71], [10.488, 4.935, 9.021], [1.283, 4.595, 4.123], [9.183, 10.881, 5.552], [4.084, 8.933, 13.217], [6.357, 10.632, 1.739], [7.002, 3.115, 1.092], [1.766, 6.013, 11.845], [3.473, 8.959, 9.19], [9.357, 13.378, 1.382]], "Se": [[4.426, 1.451, 8.875], [9.818, 5.878, 3.084], [11.942, 1.771, 9.853], [1.398, 3.521, 9.617], [12.399, 7.31, 0.403], [0.757, 13.928, 7.7], [7.923, 9.225, 3.902], [13.496, 11.816, 10.586], [13.684, 6.769, 3.89], [2.286, 5.768, 6.354], [5.717, 5.148, 8.152], [0.428, 9.916, 7.385], [12.254, 4.95, 11.896], [3.444, 11.524, 9.437]], "Te": [[9.414, 12.152, 10.43], [4.266, 2.572, 0.554], [10.552, 12.862, 7.938], [8.079, 5.019, 12.285], [8.607, 10.881, 0.107], [2.127, 13.91, 11.678], [0.439, 11.375, 0.377], [4.582, 5.655, 11.687], [4.059, 7.424, 3.459], [13.528, 3.072, 5.714], [12.299, 9.566, 9.487], [6.567, 12.902, 7.484], [11.649, 9.498, 1.888], [5.277, 8.852, 6.625], [5.774, 8.776, 10.832], [2.112, 9.52, 1.786], [7.308, 10.183, 7.998], [8.874, 7.277, 9.11], [11.22, 12.068, 3.619], [1.54, 8.858, 11.692], [3.38, 12.156, 5.377], [0.529, 13.247, 2.373], [3.33, 1.949, 3.342], [7.099, 2.052, 3.786], [1.943, 5.429, 0.611], [5.666, 5.133, 4.136], [8.359, 7.617, 13.432], [6.93, 13.354, 10.203], [6.914, 13.175, 3.398], [0.705, 1.754, 13.144], [7.448, 0.741, 13.542], [10.943, 8.756, 5.98], [8.091, 2.053, 7.147], [4.675, 11.67, 13.573], [10.37, 8.499, 11.284], [4.668, 2.872, 11.704], [10.341, 2.225, 2.893], [11.013, 0.54, 5.06], [3.888, 1.805, 6.327], [12.813, 3.257, 1.798], [5.995, 7.535, 1.307], [1.719, 9.993, 5.087], [8.046, 2.894, 9.852], [11.641, 13.661, 13.607], [12.814, 6.463, 8.23], [9.56, 4.306, 6.344]]}}, "structure_relaxed_by_dft": {"cubic_cell_side_angstrom": 13.974, "positions_angstrom": {"Ga": [[2.196, 1.068, 9.454], [4.349, 4.4, 6.454], [0.494, 7.459, 1.899], [13.614, 2.899, 11.248], [0.513, 4.301, 7.764], [9.814, 8.072, 3.352], [1.448, 11.614, 8.728], [11.959, 5.684, 2.427], [12.838, 13.447, 9.228]], "Sb": [[7.028, 6.69, 6.401], [9.932, 1.338, 11.774], [10.344, 3.949, 13.166], [2.983, 13.649, 2.4], [10.615, 5.264, 9.018], [0.897, 4.501, 4.26], [9.028, 10.681, 5.454], [4.274, 8.86, 12.927], [6.168, 10.652, 1.663], [7.045, 3.164, 0.964], [1.728, 5.877, 12.366], [3.397, 8.773, 8.929], [9.361, 13.448, 1.412]], "Se": [[4.512, 1.279, 8.945], [9.66, 5.737, 2.922], [12.077, 1.65, 9.884], [1.519, 3.397, 9.751], [12.499, 7.188, 0.543], [0.854, 13.784, 7.765], [7.669, 9.085, 3.881], [13.82, 11.735, 10.729], [13.456, 6.865, 4.058], [2.236, 5.578, 6.627], [5.853, 5.205, 8.142], [0.969, 9.654, 7.479], [12.363, 4.869, 11.801], [3.634, 11.285, 9.519]], "Te": [[9.285, 12.192, 10.556], [4.306, 2.685, 0.582], [10.688, 12.388, 8.156], [8.196, 5.123, 11.736], [8.458, 11.082, 0.065], [2.038, 13.867, 11.777], [13.947, 11.753, 0.723], [4.452, 5.715, 11.499], [3.608, 7.769, 4.148], [13.379, 2.87, 5.951], [12.793, 9.387, 9.85], [6.611, 12.76, 7.452], [10.776, 9.277, 1.092], [5.008, 8.961, 6.348], [5.916, 8.712, 10.651], [1.798, 9.727, 1.685], [7.458, 10.128, 7.959], [9.705, 7.989, 8.808], [11.013, 11.856, 3.349], [1.531, 8.682, 11.832], [3.911, 11.983, 4.459], [0.235, 13.275, 2.963], [3.017, 2.226, 3.651], [7.183, 2.019, 3.596], [2.34, 5.779, 1.156], [5.525, 5.466, 4.275], [8.439, 7.412, 13.513], [6.759, 13.426, 10.099], [6.604, 13.254, 3.399], [0.807, 1.822, 13.306], [7.475, 0.824, 13.417], [10.925, 8.613, 5.678], [8.821, 2.068, 7.219], [4.514, 11.605, 13.509], [10.527, 8.749, 11.406], [4.597, 2.958, 11.801], [10.306, 2.25, 3.036], [10.793, 0.295, 4.894], [4.28, 1.786, 6.223], [12.987, 3.296, 2.107], [6.209, 7.643, 1.124], [1.62, 10.119, 4.571], [7.943, 2.717, 9.773], [11.634, 13.886, 13.776], [13.035, 6.407, 8.223], [9.635, 4.61, 6.372]]}}, "run_times": ["a learned potential's quench at 0.5 K/ps in LAMMPS, 4 melts to a run, 4 runs (399 to 400 atoms): 6,013 to 8,375 s each on 4 vCPUs (AMD EPYC).", "a learned potential's quench of 6 small cells in LAMMPS (80 atoms): 199 s on 4 vCPUs (AMD EPYC).", "r²SCAN-D3 relaxation, 6 runs (80 to 82 atoms): 185 to 886 s each on 16 vCPUs (AMD EPYC, Intel Xeon).", "r²SCAN-D3 single point, 6 runs (80 to 82 atoms): 13 to 18 s each on 16 vCPUs (AMD EPYC).", "HSE06 single point, 6 runs (80 to 82 atoms): 31 to 91 s each on 16 vCPUs (AMD EPYC, Intel Xeon)."]}